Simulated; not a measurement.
{"formula": "SrMg14FeO16", "space_group": "Pmmm", "property": "lattice thermal conductivity", "of": {"temperature_K": 300}, "method": {"name": "the phonons' Boltzmann equation with three-phonon, four-phonon and isotope scattering but none by spins, and wave-like tunnelling between branches, on forces from r²SCAN+U", "program": "The DFT code, phono3py 4.13 and FourPhonon 1.3, with our own scripts for the force constants", "known_error": "In our test of r²SCAN near 300 K on 7 crystals with such strongly damped phonons, it was typically a factor of 1.4 from the measured value, and mostly too low. None of those was a metal or a magnet, or held hydrogen."}, "notes": ["Sr and Mg are ordered here on sites with like surroundings, over which a real sample may mix them at random. The conductivity is the ordered model's. Scattering by disorder is left out, so the disordered alloy's may be several times lower, above all where it mixes unlike masses.", "The conductivity is a mean over directions, for the perfect lattice as it is at 0 K, whether or not that survives to this temperature.", "The force constants were fitted to the forces in 22 randomly displaced supercells, with Born charges found by perturbation theory with PBEsol+U, on the crystal as relaxed in that, with a U of 3.5 eV on Fe.", "The forces are those of the antiferromagnetic state that was calculated, at 0 K. Heat that the spins carry is left out, and so is their scattering of phonons. That scattering would lower the lattice's part, above all where the spins are disordered. In our test at 300 K, MnF₂, MnO and MnTe, and NiO and Fe₂O₃ with a U, came out at 0.7 to 1.4 times their measured conductivities, but Cr₂O₃ at 3.4 times.", "The strongest bonds set the cubic forces' share, which says little of a loosely held atom.", "The carriers' medians are weighted by the heat that each mode carries, and that of the free path needn't be the product of the other two. These medians follow whichever modes still carry the heat, so more scattering can raise them.", "Branches are counted from the lowest at each wavevector.", "The phonons' mesh has 225 wavevectors, and a listed mode's share of the heat is that of all its equivalent wavevectors together. The modes nearest Γ also stand for the longer waves that the mesh misses, so their shares, and those of the lowest frequencies, depend on the mesh. The four-phonon rates are sampled at random, so the lifetime and share of a mode that is scattered mostly that way can be far off.", "Tunnelling between branches is in the conductivity, and is left out of the shares of the heat and of the medians.", "This cell is nearly made up of copies of a smaller one, whose branches it folds together, so tunnelling's share isn't settled. In our test, on structures that a learned potential relaxed and with its forces, practically pure MgO, Si and AlN in cells of 16 to 64 atoms got 11 to 25% less conductivity than in their own cells, and up to 22% of it counted as tunnelling, against under 1%.", "An element's sites are numbered in the order in which the structure lists them.", "The heat capacity and the diffusivity too are the vibrations' alone.", "Wavevectors q are in the reciprocal axes of the conventional cell.", "The remaining notes are on the crystal's structure and ground state.", "In our tests on oxides, the gap in r²SCAN with a U missed measured ones by 0.5 eV on average, and was about as often too wide as too narrow.", "r²SCAN+U can choose the wrong magnetic order, or give one to a crystal that really has none."], "caution": "Some of these results are doubtful; see the notes after them.", "values": {"conductivity_W_per_m_K": 2.9, "conductivity_by_axis_W_per_m_K": {"a": 2.6, "b": 3.7, "c": 2.4}, "isotopically_pure_conductivity_W_per_m_K": 2.9, "conductivity_in_100_nm_grains_W_per_m_K": 2.5, "conductivity_by_axis_within_one_100_nm_grain_W_per_m_K": {"a": 2.5, "b": 2.7, "c": 2.2}, "frequency_below_which_heat_is_carried_in_100_nm_grains_cm-1": {"50%": 175, "90%": 443}, "percent_of_heat_by_the_lowest_three_branches_in_100_nm_grains": 29, "lattice_thermal_diffusivity_mm2_per_s": 0.9, "isochoric_heat_capacity_MJ_per_m3_K": 3.21, "heat_carriers": {"median_free_path_nm": 3.5, "median_speed_km_per_s": 4.1, "median_lifetime_ps": 1.0, "percent_of_heat_capacity_that_carries_half_the_heat": 0.91}, "frequency_below_which_heat_is_carried_cm-1": {"50%": 127, "90%": 417}, "percent_of_heat_by_frequency_cm-1": {"0 to 50": 22, "50 to 100": 23, "100 to 150": 11, "150 to 200": 10, "200 to 250": 7, "250 to 300": 8, "300 to 350": 6, "350 to 400": 3, "400 to 450": 4, "450 to 500": 3, "over 500": 4}, "percent_of_heat_by_branch": {"1": 3, "2": 33, "3": 7, "4": 5, "5": 6, "6": 3, "7 to 96": 43}, "modes_that_carry_the_most_heat": [{"branch": 2, "at": "q = (0, 1/5, 0)", "equivalent_wavevectors": 2, "frequency_cm-1": 44, "speed_km_per_s": 5.4, "lifetime_ps": 56, "percent_of_heat": 18.8}, {"branch": 2, "at": "q = (0, 1/5, 1/5)", "equivalent_wavevectors": 4, "frequency_cm-1": 61, "speed_km_per_s": 5.3, "lifetime_ps": 12, "percent_of_heat": 6.6}, {"branch": 4, "at": "q = (1/9, 0, 0)", "equivalent_wavevectors": 2, "frequency_cm-1": 69, "speed_km_per_s": 7.6, "lifetime_ps": 2.5, "percent_of_heat": 1.9}, {"branch": 5, "at": "q = (1/9, 0, 1/5)", "equivalent_wavevectors": 4, "frequency_cm-1": 99, "speed_km_per_s": 8.2, "lifetime_ps": 1.4, "percent_of_heat": 1.9}, {"branch": 2, "at": "q = (0, 2/5, 0)", "equivalent_wavevectors": 2, "frequency_cm-1": 83, "speed_km_per_s": 4.5, "lifetime_ps": 11, "percent_of_heat": 1.9}, {"branch": 4, "at": "q = (0, 1/5, 0)", "equivalent_wavevectors": 2, "frequency_cm-1": 68, "speed_km_per_s": 8.4, "lifetime_ps": 1.8, "percent_of_heat": 1.5}, {"branch": 1, "at": "q = (0, 0, 1/5)", "equivalent_wavevectors": 2, "frequency_cm-1": 43, "speed_km_per_s": 5.4, "lifetime_ps": 4.3, "percent_of_heat": 1.4}, {"branch": 3, "at": "q = (1/9, 1/5, 1/5)", "equivalent_wavevectors": 8, "frequency_cm-1": 72, "speed_km_per_s": 4.9, "lifetime_ps": 1.6, "percent_of_heat": 1.4}], "heat_capacity_weighted_anharmonic_linewidth_percent_of_frequency": 7.2, "cubic_forces_at_classical_thermal_displacements_percent_of_harmonic": 12, "four_phonon_percent_of_heat_carrying_phonons_scattering": 20, "tunnelling_percent_of_conductivity": null}, "structure": {"cell": {"a": 4.359, "b": 8.539, "c": 8.596}, "sites": [["Sr", "1a", 0, 0, 0], ["Mg", "1c", 0, 0, 0.5], ["Mg", "1g", 0, 0.5, 0.5], ["Mg", "2o", 0.5, 0.2597, 0], ["Mg", "2p", 0.5, 0.2519, 0.5], ["Mg", "2s", 0.5, 0, 0.26], ["Mg", "2t", 0.5, 0.5, 0.2507], ["Mg", "4u", 0, 0.2559, 0.2578], ["Fe", "1e", 0, 0.5, 0], ["O", "1b", 0.5, 0, 0], ["O", "1d", 0.5, 0, 0.5], ["O", "1f", 0.5, 0.5, 0], ["O", "1h", 0.5, 0.5, 0.5], ["O", "2m", 0, 0.2704, 0], ["O", "2n", 0, 0.2528, 0.5], ["O", "2q", 0, 0, 0.2717], ["O", "2r", 0, 0.5, 0.2621], ["O", "4v", 0.5, 0.2501, 0.2496]], "relaxed_in": "r²SCAN+U (U = 2.5 eV on Fe)", "starting_structure": "a calculated one from the Materials Project"}, "ground_state": {"method": "r²SCAN+U", "program": "dft", "energy_above_hull_meV_per_atom": 110, "magnetic_order": "antiferromagnetic"}, "notes_on_the_results": {"notes": ["The conductivity would be 40% higher without four-phonon scattering, and 1% lower in the relaxation-time approximation.", "Our own correction for the longest sound waves, which phono3py's mesh samples poorly, gives 9% of the conductivity.", "The grains' walls are taken to scatter every phonon. The conductivity in grains includes 1.1 W/(m K) of tunnelling, which was calculated again with the walls' scattering added to the modes' widths. The values by axis within one grain include tunnelling.", "Tunnelling isn't calculated again for the mean values without four-phonon scattering and with one isotope of each element, but is held at 1.1 W/(m K).", "By the fitted force constants, the lowest optical mode at Γ is 44 cm⁻¹, moving the atoms mostly along c, with 51% of its kinetic energy on O (41% on O1), 31% on Sr and 16% on Mg; and the lowest mode of the waves that double the cell, at q = (0, 1/2, 0), is 41 cm⁻¹, moving the atoms mostly along c, with 41% of its kinetic energy on Sr, 38% on O (28% on O1) and 21% on Mg. A mode can be low because its atoms are heavy, so these shares needn't show which atom is held most loosely. But a separate calculation by frozen waves gave 28 cm⁻¹ for the lowest mode of the waves that double the cell. So at least one of the two calculations is off there, and the conductivity may be too.", "At 300 K its phonons are strongly damped. Heat then also shifts their frequencies, which is left out, and can change the value by a third or more.", "A separate calculation of its harmonic spectrum, by frozen waves, found no imaginary mode at its own wavevectors.", "The remaining notes are on the crystal's structure and ground state.", "The lowest calculated mixture of competing phases rests on the fitted energy of Fe, with which that metal's compounds are usually off by 0.1 eV for each of its atoms, and seldom by over 0.3. Alloys and other metal-rich compounds of Fe are left out in r²SCAN+U, and one of them might lower the mixture."]}, "run_times": {"this_property": ["Drawing of randomly displaced supercells: 6 s on 4 vCPUs (Intel Xeon).", "r²SCAN+U single point, 26 runs (spin-polarised): from 69 s (320 atoms, 1 k-point) to 11 min (320 atoms, 4 k-points) on 16 vCPUs, summing to 1.8 h.", "PBEsol+U single point, 3 runs (64 atoms, spin-polarised): from 15 s (3×3×3 k-mesh) to 31 s (81 k-points) on 16 vCPUs (Intel Xeon), summing to 62 s.", "PBEsol+U search for the lowest filling of the orbitals (64 atoms, 9 k-points, spin-polarised, light settings): 80 s on 16 vCPUs (Intel Xeon).", "PBEsol+U relaxation (64 atoms, 3×3×3 k-mesh, spin-polarised, 5 steps): 26 s on 16 vCPUs (Intel Xeon).", "PBEsol+U single point with band energies, 2 runs (64 atoms, 81 k-points, spin-polarised): 39 s (bands at 33 k-points) and 40 s (bands at 8 k-points) on 16 vCPUs.", "PBEsol+U DFPT permittivity and Born charges with their ground state (64 atoms, 3×3×3 k-mesh, further k-points of its own for the field's response, spin-polarised): 8.8 min on 16 vCPUs (AMD EPYC).", "phono3py and FourPhonon, phonon Boltzmann transport with three-phonon scattering and randomly sampled four-phonon processes, after a fit of force constants to given forces (32 atoms, 225 three-phonon q-points): 6.6 min on 16 vCPUs (AMD EPYC).", "Together these used 34 vCPU-hours."]}}